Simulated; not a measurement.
{"formula": "Sr3Ge2N2", "space_group": "P2_1/m", "property": "Bader charges", "method": {"name": "r²SCAN, with Bader's analysis of the density", "program": "our DFT code", "known_error": "In our tests on over 100 crystals, our DFT code's and VASP's mean charges of an element differed by 0.01 e in the median, and by about 0.3 e at most, in perchlorates, where our DFT code's match a calculation with all the electrons."}, "notes": ["Sites are numbered by element in the order of the structure's list, and are given only where an element's atoms differ by 0.05 e or more.", "A Bader charge is not an oxidation state: in a salt it's usually smaller, and in an alloy it also counts how the atoms share the space.", "Our own script averages the atoms' charges, and gives any maximum of the density on a bond between two like atoms of a non-metal or metalloid to those atoms.", "Electrons between the atoms, as in an electride, count as an atom's unless the density has a maximum there."], "values": {"mean_charges_e": {"Sr": 1.42, "Ge": -0.34, "N": -1.79}, "charges_of_unlike_sites_e": {"Ge1": 0.28, "Ge2": -0.96}, "mean_basin_volumes_Å3": {"Sr": 19.7, "Ge": 30.0, "N": 18.6}}, "structure": {"cell": {"a": 9.041, "b": 3.884, "c": 9.637, "beta": 112.46}, "sites": [["Sr", "2e", 0.0198, 0.25, 0.1702], ["Sr", "2e", 0.6193, 0.25, 0.8537], ["Sr", "2e", 0.8168, 0.25, 0.4433], ["Ge", "2e", 0.2568, 0.25, 0.8482], ["Ge", "2e", 0.4159, 0.25, 0.4436], ["N", "2e", 0.0694, 0.25, 0.6741], ["N", "2e", 0.1842, 0.25, 0.0067]], "relaxed_in": "r²SCAN", "starting_structure": "a measured one from the Crystallography Open Database"}, "ground_state": {"method": "r²SCAN", "program": "our DFT code", "energy_above_hull_meV_per_atom": 0, "magnetic_order": "none"}, "run_times": {"this_property": ["Our DFT code, r²SCAN single point with Bader charges (14 atoms, 280 k-points): 22 s on 16 vCPUs (Intel Xeon)."]}}